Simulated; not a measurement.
{"formula": "MnCrGeO6", "space_group": "P4_2nm", "property": "phonon spectrum", "method": {"name": "harmonic phonons by finite displacements in r²SCAN+U", "program": "The DFT code for the forces and phonopy 4.13 for the interpolation, with our own scripts for the force constants and sums", "known_error": "In our tests of r²SCAN on magnetic insulators, mostly with a U, the highest optical frequency at Γ, without any longitudinal shift, was typically 1% from the measured one and at worst 35% (17 crystals), and the entropy, which lacks the spins' part, up to 22% too low (4)."}, "notes": ["The force constants are from frozen waves at 6 distinct wavevectors, on a superlattice that is at least 8 Å across.", "The LO–TO splitting is from Born charges and ε∞ found by perturbation theory with PBEsol+U, on the crystal as relaxed in PBEsol+U, with a U of 2.8 eV on Cr and 3.9 eV on Mn, so the longitudinal modes and the highest frequency are less sure than the rest.", "On a superlattice under 10 Å across the displacements may be off by 5% or more, since it has few of the long waves on which they rest.", "The sums over the modes are given whether or not the crystal survives to each temperature, and leave out anharmonicity, thermal expansion and the spins' part.", "An instability between the calculated wavevectors could be missed, as could a weak one to a uniform strain.", "The Debye temperature is that of a Debye spectrum with the same mean frequency, and can lie far from the usual one, which rests on the sound waves.", "The dispersion's lines are in the reciprocal axes of the conventional cell, and run from Γ up to the wave that doubles the primitive cell. A point with * is interpolated, which is least sure for the lowest branches, and can make a real mode imaginary. At ζ = 0 the longitudinal modes have their shift for that direction. On a superlattice under 10 Å across, a low mode with * can be off by half or more, as one was in our test of HfVGe.", "The remaining notes are on the crystal's structure and ground state.", "In our tests on oxides, the gap in r²SCAN with a U missed measured ones by 0.5 eV on average, and was about as often too wide as too narrow.", "r²SCAN+U can choose the wrong magnetic order, or give one to a crystal that really has none."], "structure": {"cell": {"a": 4.397, "c": 8.702}, "sites": [["Mn", "2a", 0, 0, 0], ["Cr", "2a", 0, 0, 0.332], ["Ge", "2a", 0, 0, 0.6642], ["O", "4c", 0.1956, 0.1956, 0.8307], ["O", "4c", 0.1959, 0.1959, 0.5004], ["O", "4c", 0.1966, 0.1966, 0.1644]], "relaxed_in": "r²SCAN+U (U = 1.7 eV on Mn and 1 eV on Cr)", "starting_structure": "a calculated one from the Alexandria database"}, "values": {"has_imaginary_modes": false, "highest_frequency_cm-1": 810, "optical_frequencies_at_gamma_cm-1": [155, 155, 156, 191, 191, 223, 269, 272, 272, 291, 318, 318, 322, 329, 329, 335, 335, 353, 359, 373, 373, 386, 386, 406, 419, 426, 458, 458, 459, 505, 505, 513, 530, 530, 555, 555, 569, 569, 578, 583, 617, 618, 649, 649, 657, 674, 706, 739, 762, 768, 809], "frequencies_at_zone_boundary_cm-1": {"Z": [80, 80, 99, 99, 180, 180, 198, 198, 227, 227, 259, 259, 289, 289, 308, 308, 332, 332, 346, 346, 356, 356, 371, 371, 387, 387, 425, 425, 447, 447, 448, 448, 505, 505, 538, 538, 549, 549, 573, 573, 580, 580, 622, 622, 647, 647, 658, 658, 717, 717, 746, 746, 796, 796], "M": [132, 132, 171, 171, 180, 180, 213, 213, 244, 244, 253, 253, 277, 277, 321, 321, 325, 325, 331, 331, 343, 343, 360, 360, 390, 390, 405, 405, 414, 414, 491, 491, 506, 506, 541, 541, 551, 551, 554, 554, 563, 563, 573, 573, 597, 597, 662, 662, 749, 749, 767, 767, 784, 784], "A": [142, 142, 154, 154, 202, 202, 233, 233, 237, 242, 279, 281, 282, 282, 300, 300, 310, 310, 320, 323, 329, 332, 341, 345, 381, 381, 415, 415, 434, 440, 483, 483, 514, 514, 530, 541, 548, 551, 551, 561, 561, 567, 575, 580, 599, 599, 660, 660, 741, 749, 762, 775, 783, 786], "X": [163, 163, 199, 199, 203, 203, 209, 209, 220, 220, 253, 253, 279, 279, 290, 290, 317, 317, 345, 345, 361, 361, 369, 369, 393, 393, 415, 415, 442, 442, 455, 455, 524, 524, 536, 536, 548, 548, 559, 559, 595, 595, 631, 631, 656, 656, 675, 675, 721, 721, 738, 738, 803, 803], "R": [175, 175, 187, 187, 203, 203, 217, 217, 239, 239, 242, 242, 284, 284, 312, 312, 320, 320, 327, 327, 342, 342, 347, 347, 385, 385, 411, 411, 452, 452, 472, 472, 522, 522, 536, 536, 544, 544, 572, 572, 598, 598, 630, 630, 658, 658, 675, 675, 699, 699, 770, 770, 786, 786]}, "dispersion_cm-1": {"(ζ, 0, 0)": {"ζ = 0": [0, 0, 0, 155, 156, 156, 191, 192, 223, 269, 272, 285, 291, 317, 318, 322, 329, 333, 335, 351, 353, 359, 373, 381, 386, 406, 419, 426, 436, 458, 459, 465, 505, 506, 513, 530, 531, 555, 569, 569, 578, 583, 590, 617, 618, 649, 657, 674, 706, 739, 755, 762, 768, 809], "ζ = 1/4*": [91, 123, 143, 160, 175, 192, 197, 207, 213, 254, 261, 267, 280, 281, 311, 313, 325, 338, 339, 355, 362, 364, 370, 383, 387, 394, 401, 426, 440, 446, 459, 467, 508, 518, 522, 538, 541, 554, 555, 575, 581, 585, 610, 623, 629, 653, 676, 688, 699, 722, 748, 763, 778, 810], "ζ = 1/2": [163, 163, 199, 199, 203, 203, 209, 209, 220, 220, 253, 253, 279, 279, 290, 290, 317, 317, 345, 345, 361, 361, 369, 369, 393, 393, 415, 415, 442, 442, 455, 455, 524, 524, 536, 536, 548, 548, 559, 559, 595, 595, 631, 631, 656, 656, 675, 675, 721, 721, 738, 738, 803, 803]}, "(ζ, ζ, 0)": {"ζ = 0": [0, 0, 0, 155, 156, 156, 191, 192, 223, 269, 272, 285, 291, 317, 318, 322, 329, 333, 335, 351, 353, 359, 373, 381, 386, 406, 419, 426, 436, 458, 459, 465, 505, 506, 513, 530, 531, 555, 569, 569, 578, 583, 590, 617, 618, 649, 657, 674, 706, 739, 755, 762, 768, 809], "ζ = 1/4*": [100, 123, 168, 184, 194, 208, 210, 219, 229, 234, 254, 258, 267, 286, 286, 324, 325, 334, 336, 341, 351, 357, 369, 385, 385, 396, 399, 413, 437, 437, 461, 482, 514, 515, 522, 539, 548, 552, 562, 566, 569, 585, 598, 610, 630, 655, 658, 678, 707, 724, 752, 771, 789, 806], "ζ = 1/2": [132, 132, 171, 171, 180, 180, 213, 213, 244, 244, 253, 253, 277, 277, 321, 321, 325, 325, 331, 331, 343, 343, 360, 360, 390, 390, 405, 405, 414, 414, 491, 491, 506, 506, 541, 541, 551, 551, 554, 554, 563, 563, 573, 573, 597, 597, 662, 662, 749, 749, 767, 767, 784, 784]}, "(0, 0, ζ)": {"ζ = 0": [0, 0, 0, 155, 155, 156, 191, 191, 223, 269, 272, 272, 291, 317, 317, 322, 329, 329, 335, 335, 353, 363, 373, 373, 386, 386, 406, 419, 426, 458, 458, 459, 505, 505, 530, 530, 555, 555, 569, 569, 578, 582, 617, 618, 649, 649, 654, 674, 696, 706, 739, 762, 770, 809], "ζ = 1/4*": [45, 45, 93, 131, 131, 167, 211, 211, 234, 236, 267, 267, 273, 313, 313, 321, 328, 328, 335, 342, 342, 374, 374, 385, 385, 386, 392, 434, 434, 452, 452, 456, 507, 507, 531, 531, 554, 554, 571, 571, 579, 582, 619, 620, 648, 648, 654, 667, 707, 712, 743, 751, 782, 805], "ζ = 1/2": [80, 80, 99, 99, 180, 180, 198, 198, 227, 227, 259, 259, 289, 289, 308, 308, 332, 332, 346, 346, 356, 356, 371, 371, 387, 387, 425, 425, 447, 447, 448, 448, 505, 505, 538, 538, 549, 549, 573, 573, 580, 580, 622, 622, 647, 647, 658, 658, 717, 717, 746, 746, 796, 796]}}, "density_of_states": {"bin_width_cm-1": 50, "percent_of_modes": [0, 1, 2, 6, 10, 7, 12, 9, 7, 4, 9, 11, 5, 5, 4, 5, 1]}, "mean_frequency_cm-1": 437, "mean_frequency_by_element_cm-1": {"Mn": 338, "Cr": 338, "Ge": 263, "O": 499}, "debye_temperature_of_the_mean_frequency_K": 839, "widest_gap_cm-1": 14, "branch_groups": [{"branches": 32, "range_cm-1": [0, 491], "kinetic_energy_percent": {"O": 50, "Ge": 18, "Mn": 16, "Cr": 16}}, {"branches": 22, "range_cm-1": [505, 810], "kinetic_energy_percent": {"O": 91}}], "zero_point_energy_meV_per_atom": 81.3, "vibrational_free_energy_meV_per_atom": {"50 K": 81, "100 K": 81, "200 K": 76, "298 K": 65, "600 K": -1, "1000 K": -142}, "vibrational_entropy_J_per_K_mol_atoms": {"50 K": 0.3, "100 K": 1.9, "200 K": 7.6, "298 K": 13.5, "600 K": 27.7, "1000 K": 39.6}, "isochoric_heat_capacity_J_per_K_mol_atoms": {"50 K": 0.8, "100 K": 4.5, "200 K": 12.4, "298 K": 17.3, "600 K": 22.5, "1000 K": 24.0}, "isochoric_specific_heat_at_298_K_J_per_g_K": 0.563, "mean_on_site_force_constant_N_per_m": {"Mn": 435, "Cr": 416, "Ge": 362, "O": 263}, "rms_displacement_along_one_axis_at_298_K_Å": {"Mn": 0.049, "Cr": 0.051, "Ge": 0.052, "O": 0.064}, "rms_displacement_along_one_axis_at_0_K_Å": {"Mn": 0.033, "Cr": 0.034, "Ge": 0.033, "O": 0.05}, "rms_displacement_by_axis_at_298_K_Å": {"Mn": {"c": 0.046, "perpendicular to c": 0.05}, "Cr": {"c": 0.046, "perpendicular to c": 0.053}, "Ge": {"c": 0.048, "perpendicular to c": 0.054}, "O": {"c": 0.058, "perpendicular to c": 0.067}}}, "ground_state": {"method": "r²SCAN+U", "program": "dft", "energy_above_hull_meV_per_atom": 21, "magnetic_order": "antiferromagnetic"}, "notes_on_the_results": {"notes": ["The optical frequencies at Γ are without the shift of the longitudinal modes, which takes none above the highest.", "The zone's boundary is listed only where a wave doubles the cell. The softest mode there has 31% of its kinetic energy on Ge, 29% on O, 20% on Cr and 20% on Mn, and moves the atoms mostly perpendicular to c.", "The forces are those of its calculated antiferromagnetic order at 0 K."]}, "run_times": {"this_property": ["r²SCAN+U single point, 74 runs (spin-polarised): from 43 s (36 atoms, 256 k-points) to 8.3 min (72 atoms, 128 k-points) on 16 vCPUs (AMD EPYC), summing to 5.2 h.", "PBEsol+U single point, 2 runs (36 atoms, 32 k-points, spin-polarised): 26 to 27 s each on 4 vCPUs (AMD EPYC).", "PBEsol+U single point, 2 runs (36 atoms, spin-polarised): 18 s (147 k-points) and 24 s (6×6×6 k-mesh) on 16 vCPUs (AMD EPYC).", "PBEsol+U search for the lowest filling of the orbitals (36 atoms, 9 k-points, spin-polarised, light settings): 1.8 min on 4 vCPUs (AMD EPYC).", "PBEsol+U relaxation (36 atoms, 75 k-points, spin-polarised, 5 steps): 24 s on 16 vCPUs (AMD EPYC).", "PBEsol+U single point with band energies, 2 runs (36 atoms, 147 k-points, spin-polarised): 25 s (bands at 10 k-points) and 58 s (bands at 59 k-points) on 16 vCPUs (AMD EPYC).", "PBEsol+U DFPT permittivity and Born charges with their ground state (36 atoms, 147 k-points, further k-points of its own for the field's response, spin-polarised): 2.0 min on 16 vCPUs (AMD EPYC).", "phonopy, phonon spectrum and thermal properties from given force constants (18 atoms): 3 s on 4 vCPUs (AMD EPYC).", "phonopy, phonon density of states from given force constants (18 atoms): 2 s on 4 vCPUs (AMD EPYC).", "phonopy, phonon dispersion from given force constants (18 atoms): 2 s on 4 vCPUs (AMD EPYC).", "Together these used 84 vCPU-hours."]}}